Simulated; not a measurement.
{"formula": "Er2CdS4", "space_group": "Fd-3m", "property": "the gap in a hybrid that is tuned to an exact condition in this crystal", "method": {"name": "an optimally tuned hybrid, starting from the crystal as relaxed in r²SCAN", "program": "Our DFT code; Quantum ESPRESSO 7.5 and the patched development version 8.0dev_s227 for the tuning; Wannier90 4.0.3", "run_in": "an optimally tuned hybrid", "in_general": "It is a PBE-based variant of Wing et al.'s hybrid (arXiv:2012.03278). Exact exchange has a share 1/ε∞ at long range. At short range it is tuned until removing an electron from a valence Wannier function costs its level's depth. Elements beyond Ni bring spin–orbit coupling. On 16 simple solids' measured cells, ours missed measured gaps by 0.13 eV on average, 0.4 at worst, allowing for omitted zero-point motion. Quantum ESPRESSO gives the energies, Wannier90 the function, pydefect the images' term and our DFT code the bands. Our own scripts find the share and the function's level and spread, and take spin–orbit coupling and off-mesh edges from a simpler hybrid.", "caveats": ["With r²SCAN's permittivity in place of a hybrid's, this version's gaps lay 0.1 eV under the published method's on average in 16 solids, and 0.3 eV under at most.", "Our PAW files hold the 4f electrons of Er in the core, as those of a trivalent ion, so its 4f moments and levels are left out unless a method treats that shell by name."]}, "notes": ["The crystal as relaxed in r²SCAN was calculated, with no atom moved, in a hybrid based on PBE whose share of exact exchange changes smoothly with the distance between electrons, from one value to another, and is half-way at 1.3 Å. That distance, set by a range parameter of 0.2 per bohr, is held fixed. Quantum ESPRESSO and Wannier90 tuned the share, and our DFT code gave the bands.", "The share at short range was tuned on a Wannier function of the topmost isolated valence bands (12 per formula unit), the one whose mean level was highest in a first trial. Its centre is at S, and its spread is 2.23 Å².", "The 4f electrons of Er are held in the core, so this is the gap between the other bands, and any 4f level inside it is missed. The hybrid's stated error wasn't measured on such crystals.", "Our DFT code can't include spin–orbit coupling with that core."], "structure": {"origin_choice": 2, "cell": {"a": 11.155}, "sites": [["Er", "16c", 0, 0, 0], ["Cd", "8b", 0.375, 0.375, 0.375], ["S", "32e", 0.2425, 0.2425, 0.2425]], "relaxed_in": "r²SCAN", "starting_structure": "a measured one from the Crystallography Open Database"}, "values": {"band_gap_by_the_optimally_tuned_hybrid_in_eV": 2.74, "excess_of_the_least_direct_gap_over_the_band_gap_by_the_optimally_tuned_hybrid_in_eV": 0, "tuned_share_of_exact_exchange_at_short_range_in_%": 33.7, "spread_of_the_Wannier_function_that_it's_tuned_on_in_Å²": 2.23}, "notes_on_the_results": {"notes": ["At long range the share is 18.0%, the inverse of the electronic permittivity, which by perturbation theory in r²SCAN is 5.56.", "In exact theory, taking an electron out of the highest filled level costs just that level's depth. A solid's bands are too spread out to show whether a hybrid obeys this, so it is asked of the function. In a cell of 56 atoms, with 0.33 eV added for the hole's periodic images, taking the electron out cost 0.13 eV more than the depth at a share of 27%, and 0.01 eV more than the depth at a share of 33%. A straight line through those gives the tuned share, 33.7%. An error of a tenth in the images' term would move that by 1.7 points.", "Band gap in the tuned hybrid, without spin–orbit coupling: 2.74 eV, direct, at Γ."]}, "run_times": {"this_calculation": ["Our DFT code, r²SCAN DFPT permittivity and Born charges with their ground state (14 atoms, 4×4×4 k-mesh, 6×6×6 k-mesh for the field's response in a reduced basis): 63 s on 16 vCPUs (AMD EPYC).", "pydefect, image-charge correction: 2 s on 4 vCPUs (AMD EPYC).", "Our DFT code, PBE-based global hybrid single point with band energies (14 atoms, 3×3×3 k-mesh, bands at 1 k-point): 41 s on 16 vCPUs (AMD EPYC).", "Our DFT code, range-separated hybrid single point (14 atoms, 3×3×3 k-mesh): 17 s on 16 vCPUs (AMD EPYC)."]}}